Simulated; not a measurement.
{"material": "amorphous As₂₈Sb₆Te₅₂Se₁₄", "nominal_atomic_percent": {"As": 28.0, "Sb": 6.0, "Se": 14.0, "Te": 52.0}, "how_its_cells_were_made": "A learned potential (a NEP) cooled 6 melts of about 100 atoms (starting temperature 1200 K) at 0.7 K/ps, under 0.3 GPa, and another, PET-MAD, annealed them. VASP, in r²SCAN+rVV10 without spin, then relaxed each glass's atoms and volume at 0 K. The melts were cooled under a load, which was chosen to bring six trial glasses near their measured densities. So fast a quench leaves more disorder than a real glass has, and the composition may really crystallise or unmix.", "cell": "Number 6 of 6. One cell's values scatter about the glass's.", "atoms_in_the_cell": {"As": 28, "Sb": 6, "Se": 14, "Te": 52}, "structure": {"method": "A learned potential's quench, last relaxed in r²SCAN+rVV10 by our DFT code.", "cubic_cell_side_angstrom": 14.889, "positions_angstrom": {"As": [[10.78, 11.42, 6.47], [9.92, 2.65, 3.66], [11.08, 2.63, 13.38], [7.52, 13.48, 13.34], [13.97, 7.53, 2.01], [0.59, 14.23, 11.37], [12.04, 9.16, 2.24], [14.65, 3.77, 2.69], [5.27, 9.16, 7.98], [13.3, 6.3, 4.97], [12.67, 0.6, 2.95], [13.66, 12.75, 9.01], [1.95, 11.97, 3.11], [4.14, 0.23, 11.44], [1.24, 4.28, 0.7], [12.17, 5.55, 14.25], [4.44, 2.62, 10.64], [0.88, 5.5, 8.09], [7.36, 8.96, 9.4], [4.21, 10.09, 11.86], [7.97, 1.88, 0.41], [11.25, 13.12, 9.72], [3.93, 3.79, 4.0], [1.6, 9.41, 8.92], [14.55, 11.02, 3.04], [3.07, 13.27, 5.98], [4.76, 2.04, 8.23], [2.46, 5.78, 3.95]], "Sb": [[8.57, 2.27, 7.41], [5.91, 11.3, 3.88], [8.89, 10.44, 11.58], [12.82, 7.82, 9.06], [5.73, 14.76, 2.19], [7.84, 10.33, 0.68]], "Se": [[8.26, 11.78, 2.8], [10.96, 10.76, 9.97], [12.18, 2.35, 4.53], [14.71, 1.49, 1.95], [7.5, 12.63, 11.1], [0.83, 9.27, 1.87], [13.71, 5.34, 9.37], [3.25, 0.59, 1.63], [11.1, 12.34, 4.24], [10.38, 13.53, 7.53], [2.87, 11.01, 5.2], [1.52, 14.05, 4.21], [6.64, 2.33, 2.38], [2.54, 6.17, 1.52]], "Te": [[0.2, 3.58, 6.31], [5.51, 4.39, 13.11], [2.25, 11.88, 9.46], [6.1, 0.82, 13.13], [14.17, 0.04, 7.59], [9.52, 2.86, 11.25], [6.43, 5.65, 0.65], [13.42, 3.66, 12.88], [5.41, 14.4, 5.04], [3.59, 3.1, 1.38], [3.68, 8.15, 10.08], [9.39, 5.7, 9.27], [1.49, 0.75, 9.22], [5.67, 12.03, 14.55], [10.06, 11.6, 14.05], [13.36, 10.99, 7.13], [6.16, 8.69, 12.93], [8.85, 0.71, 5.1], [8.75, 7.78, 7.51], [9.93, 0.47, 1.4], [2.33, 12.21, 13.91], [4.85, 11.75, 8.16], [0.18, 7.56, 6.52], [2.56, 9.41, 13.77], [14.46, 12.03, 13.63], [11.93, 9.36, 13.88], [9.96, 7.85, 1.13], [1.99, 3.51, 10.74], [9.51, 4.88, 5.23], [14.68, 9.08, 10.81], [6.81, 0.48, 8.78], [3.01, 5.54, 12.68], [11.77, 8.45, 4.78], [10.86, 7.26, 11.17], [13.32, 0.78, 11.33], [6.14, 4.17, 7.44], [4.46, 7.26, 4.91], [10.9, 1.78, 9.06], [5.7, 8.73, 2.37], [3.84, 5.82, 7.27], [11.73, 0.12, 13.61], [2.15, 0.54, 13.13], [8.04, 7.29, 3.24], [13.79, 12.9, 1.27], [14.14, 7.27, 14.26], [7.23, 10.75, 6.28], [13.41, 13.49, 4.7], [2.46, 2.23, 5.49], [12.28, 4.72, 1.87], [11.82, 5.06, 6.82], [8.79, 4.41, 0.0], [6.95, 6.84, 10.96]]}}, "density": {"method": "The volume that VASP's r²SCAN+rVV10 gave after the learned potential's quench.", "known_error": "It was about 4% under the measured density in 32 chalcogenide glasses and films.", "g_per_cm3": 5.32}, "thermal_conductivity": {"method": "Calculated by the harmonic theory of Allen and Feldman, in r²SCAN+rVV10 without spin, by our plane-wave PAW DFT code. That relaxed the cell's atoms again at its volume, to 0.003 eV/Å, and found its force constants by perturbation theory, at 300 eV and Γ. They were interpolated to 4×4×4 wavevectors, with the long-ranged forces of the Born charges. A mode's diffusivity sums its couplings to the others by the heat flux, and we gave that sum's delta function a Gaussian's standard deviation of 0.3 meV, which is four spacings of the lower half of the modes. The modes have Bose–Einstein statistics, and the structure is frozen at every temperature. Anharmonicity, the long free paths of sound waves, any electrons' heat and a film's interfaces are left out.", "known_error": "It usually reads low, and it failed its check on changes. For about 35 chalcogenide glasses and films at room temperature, it gave a median of about 0.75 of the measured value, and 0.6 to 1.15 for eight in ten. Most bulk selenides read about 0.7, as did Ge₂Sb₂Te₅, the best-measured film, while one laboratory's films and two Te-rich glasses mostly read high. It followed the changes among bulk Ge–Ga–Se glasses, but among like tellurides it did worse than assuming none. Other temperatures are unchecked, and many such glasses soften or crystallise below 600 K.", "cautions": ["Some of these results are doubtful; see the notes after them."], "at_300_k_w_per_m_k": 0.141, "along_x_y_and_z_at_300_k_w_per_m_k": [0.147, 0.132, 0.144], "by_temperature_w_per_m_k": {"100 K": 0.133, "150 K": 0.138, "200 K": 0.14, "250 K": 0.141, "300 K": 0.141, "400 K": 0.142, "500 K": 0.142, "600 K": 0.142}, "notes_on_the_results": {"cautions": ["In this cell, some interpolated modes away from Γ are imaginary, and are left out."]}}, "dielectric_response": {"method": "Perturbation theory in r²SCAN+rVV10 by our DFT code, on one shifted k-point, with the ions' part from the harmonic modes at Γ. One soft mode can dominate that part in a cell.", "known_error": "These weren't checked against measurements, and defect levels in a quenched cell's gap can inflate them. In 99 chalcogenide cells the electronic constant was a median 6% above that of a method in VASP, and the static one 9%. In this cell, the program warned that the k-points may be too few for this response.", "electronic_dielectric_constant": 16.2, "static_dielectric_constant": 33.4, "mean_born_charges_e": {"As": 1.24, "Sb": 3.29, "Se": -1.63, "Te": -0.61}}, "run_times": ["r²SCAN+rVV10 relaxation, perturbation theory with a field and Allen–Feldman sums in our DFT code (100 atoms): 3,015 s on 16 vCPUs (AMD EPYC)."]}